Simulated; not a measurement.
{"formula": "C2H8MnN10", "space_group": "P2_1", "property": "magnetic ordering temperature, exchange couplings and magnons", "method": {"name": "r²SCAN linear response, with a classical Monte Carlo", "program": "The DFT code and UppASD 6.0.2", "known_error": "On insulators it came within a fifth of the measured ordering temperature for 10 of 16 in our first test, but within a quarter for only 3 of 11 in a second, where it gave 0.5 to 5 times the measured one."}, "notes": ["The spins are turned slightly, with all the electrons free to relax, and the energy is mapped on E = −Σ J e·e over pairs of unit vectors, so a positive J favours parallel spins.", "The magnons are from linear spin-wave theory without anisotropy.", "The response is on a k-mesh of 30 points, with 852 empty bands and a smearing of 0.05 eV.", "The Curie–Weiss temperature is much rougher than an ordering temperature, and can have the wrong sign where couplings compete.", "A coupling's neighbours are the number of such pairs that an atom of its first site has, on average.", "With the same couplings, quantum spins S would have mean-field and Curie–Weiss temperatures (S + 1)/S times as large as these classical ones.", "For Cr, Mn, Fe and Ni, r²SCAN's couplings are about 1.1 to 1.7 times too strong (judging by Alaei et al., arXiv:2504.15764). Classical spins order too low, which partly hides that in the temperature.", "The remaining notes are on the crystal's structure and ground state.", "r²SCAN makes azides too stable beside N₂. So an azide can seem stable though the real one would release energy by giving off N₂.", "Without a U, the gap in r²SCAN+rVV10 of a compound with moments on an open d shell can be several times too narrow.", "r²SCAN+rVV10 can choose the wrong magnetic order, or give one to a crystal that really has none."], "caution": "The crystal's structure or ground state is in some doubt; see the notes after the results.", "values": {"neel_temperature_K": 161, "mean_field_temperature_K": 226, "curie_weiss_temperature_K": -231, "model_keeps_the_order": true, "magnon_bandwidth_meV": 24, "fastest_magnon_speed_km_per_s": 14, "slowest_magnon_speed_km_per_s": 9.7, "mean_spins_with_what_they_induce_μB": {"Mn": 4.93}, "chief_couplings": [{"pair": "Mn–Mn", "distance_Å": 6.09, "neighbours": 2, "spins": "opposed", "J_meV": -11.0}, {"pair": "Mn–Mn", "distance_Å": 6.11, "neighbours": 2, "spins": "opposed", "J_meV": -9.4}, {"pair": "Mn–Mn", "distance_Å": 6.15, "neighbours": 2, "spins": "opposed", "J_meV": -9.2}, {"pair": "Mn–Mn", "distance_Å": 6.91, "neighbours": 2, "spins": "parallel", "J_meV": -0.18}]}, "structure": {"cell": {"a": 6.088, "b": 9.895, "c": 6.912, "beta": 93.94}, "sites": [["Mn", "2a", 0.0899, 0.001, 0.2579], ["C", "2a", 0.3766, 0.4044, 0.273], ["C", "2a", 0.5002, 0.1338, 0.8166], ["N", "2a", 0.0268, 0.1224, 0.5105], ["N", "2a", 0.0261, 0.174, 0.0684], ["N", "2a", 0.059, 0.728, 0.4773], ["N", "2a", 0.0705, 0.7731, 0.9691], ["N", "2a", 0.1487, 0.832, 0.4635], ["N", "2a", 0.1669, 0.8736, 0.0121], ["N", "2a", 0.2495, 0.4352, 0.7818], ["N", "2a", 0.4058, 0.4915, 0.733], ["N", "2a", 0.4358, 0.9991, 0.739], ["N", "2a", 0.4382, 0.0495, 0.3146], ["H", "2a", 0.2495, 0.4527, 0.3527], ["H", "2a", 0.3123, 0.3817, 0.126], ["H", "2a", 0.3216, 0.9559, 0.8257], ["H", "2a", 0.359, 0.0113, 0.6036], ["H", "2a", 0.3523, 0.1927, 0.8342], ["H", "2a", 0.3981, 0.6839, 0.2852], ["H", "2a", 0.4072, 0.6204, 0.0447], ["H", "2a", 0.4356, 0.3124, 0.3458]], "relaxed_in": "r²SCAN+rVV10", "starting_structure": "a measured one from the Crystallography Open Database"}, "ground_state": {"method": "r²SCAN+rVV10", "program": "dft", "energy_above_hull_meV_per_atom": 297, "magnetic_order": "antiferromagnetic"}, "notes_on_the_results": {"notes": ["In this calculation it is an insulator.", "All of one atom's couplings add up to: Mn +58.5 meV. In such a sum each counts as positive where it favours this order. The model fades them out between 7 and 14 Å, and each sum is of the faded ones, though the chief couplings are given whole. In the model, parallel spins lie 59 meV per spin above this order, with the structure held.", "In the model this order is stable against every small turn, so no spiral, canting or other order lies lower.", "The remaining notes are on the crystal's structure and ground state.", "Its volume ends 7% smaller than in the measured structure from which it began."]}, "run_times": {"this_property": ["r²SCAN single point (84 atoms, 24 k-points, spin-polarised, light settings): 30 s on 16 vCPUs (AMD EPYC).", "r²SCAN single point with exchange couplings (84 atoms, 30 k-points, spin-polarised): 18 min on 32 vCPUs (AMD EPYC).", "UppASD, classical Heisenberg Monte Carlo temperature scan with the model's ground state and spin waves (4 spins and 120 couplings per cell, supercells of some thousands of spins): 21 s on 16 vCPUs (AMD EPYC).", "Together these used 9.6 vCPU-hours."]}}